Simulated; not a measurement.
{"formula": "YMgTe2", "space_group": "Amm2", "property": "electric field gradients and quadrupole couplings", "method": {"name": "r²SCAN+rVV10", "program": "dft", "known_error": "These runs use the DFT code's usual PAW data, as the ground state did."}, "notes": ["The gradients are for atoms at rest. Vzz is the tensor's principal value of largest size. A coupling is the size of eQVzz/h, for the isotope's tabulated quadrupole moment Q (Stone, IAEA, INDC(NDS)-0833, 2021). A site's number counts its element's sites in the structure's order.", "Spin–orbit coupling is left out, which can move the gradients at and beside Te. In our tests it moved some heavy elements' by next to nothing, and Bi's in Bi₂Se₃ by over half.", "The gradients are those of the magnetic state, whose order, uneven filling of the orbitals or slight distortion can give a site a gradient or an asymmetry that the structure's symmetry forbids. Where it makes a site's atoms differ, the largest is given. An NQR line leaves out the hyperfine field of that order, which would split it."], "caution": "Some of these results are doubtful; see the notes after them.", "values": {"sites": {"Y": {"Vzz_1e21_V_per_m2": 5.34, "asymmetry": 0.09}, "Mg": {"Vzz_1e21_V_per_m2": -1.04, "asymmetry": 0.19, "Vzz_axis": "along c (towards a neighbouring Te)", "isotope": "25Mg", "quadrupole_coupling_size_MHz": 5.0, "highest_NQR_line_MHz": 1.49}, "Te1": {"Vzz_1e21_V_per_m2": 9.59, "asymmetry": 1.0}, "Te2": {"Vzz_1e21_V_per_m2": -1.62, "asymmetry": 0.28}}}, "structure": {"cell": {"a": 4.199, "b": 4.085, "c": 13.325}, "sites": [["Y", "2a", 0, 0, 0], ["Mg", "2b", 0.5, 0, 0.2087], ["Te", "2a", 0, 0, 0.6789], ["Te", "2b", 0.5, 0, 0.4191]], "relaxed_in": "r²SCAN+rVV10", "starting_structure": "a calculated one from the Alexandria database"}, "ground_state": {"method": "r²SCAN+rVV10", "program": "dft", "energy_above_hull_meV_per_atom": 66, "magnetic_order": "antiferromagnetic"}, "notes_on_the_results": {"notes": ["At Y, Te1 and Te2, a coarser mesh of k-points may change the gradient by up to a quarter, or by 0.04 × 10²¹ V/m² where it is small.", "Where the asymmetry is near 1, Vzz's sign and axis say little.", "The remaining notes are on the crystal's structure and ground state.", "Only some starts reach its moments, and DFT often gives such a metal moments that the real one lacks, so this one's may not be real.", "The ground state's bands, in r²SCAN+rVV10, touch or overlap only slightly, and that functional can close a real gap."]}, "run_times": {"this_property": ["r²SCAN+rVV10 single point with electric field gradients (8 atoms, 1,680 k-points, spin-polarised): 4.1 min on 16 vCPUs (Intel Xeon).", "r²SCAN+rVV10 single point with electric field gradients on a coarser k-mesh as a check (8 atoms, 840 k-points, spin-polarised): 2.3 min on 16 vCPUs (Intel Xeon).", "Together these used 1.7 vCPU-hours."]}}